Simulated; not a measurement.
{"formula": "La6PtTe5", "space_group": "C2/m", "property": "orbital make-up of the electronic states", "method": {"name": "r²SCAN+rVV10, with Löwdin's projections of the states", "program": "our DFT code", "known_error": "In our tests on 61 crystals, our DFT code and VASP agreed within 0.05 eV on a centre and 1 point on a share nine times in ten, but another choice of orbitals often changes a share by 10 to 60% of itself, and typically moves a centre by 0.1 eV, or by 0.3 for an early metal's d and 0.7 for a metal's p."}, "notes": ["Our DFT code projects the states on free atoms' orbitals, made orthogonal by Löwdin's method, and our own script averages over energy, so counts and shares are approximate.", "A shell's centre is the mean energy of the middle 80% of its filled states, over all its element's atoms, and its marks are the means around their 10% and 90% points. Its count includes its share of the bonds, so a formally empty shell has one too.", "Energies are from the Fermi level, and states are counted down to −12 eV, or −17 for La 5d, Te 5s and Te 5p. A shell may have gaps between its marks, so its centre is a mean and needn't be a level. Weight in a distant band can pull a mark far out, and the centre too.", "Densities of states are of both spins, and are converged to about 5%, except beside narrow peaks and in dips. Those at the Fermi level are averaged over about 0.1 eV, so beside a steep edge they take in its tail.", "The rest of the states lies in shells that aren't named, such as most elements' outer s, or in no orbital, as between the atoms. Most metals' empty p shells aren't projected on, so their neighbours' counts and shares take in part of that weight.", "The d shell of La is wide enough to take in part of the neighbours' states, so its weight in the filled states and at the Fermi level can be too high.", "The f shell of La is empty in the free atom, so its count is mixed in from other states, and its weight in the filled states and at the Fermi level depends much on the projection.", "These states are calculated without spin–orbit coupling, which would split Pt 5d and Te 5p."], "structure": {"cell": {"a": 7.897, "b": 13.578, "c": 7.853, "beta": 109.68}, "sites": [["La", "4i", 0.2309, 0, 0.7563], ["La", "8j", 0.2303, 0.1543, 0.2316], ["Pt", "2a", 0, 0, 0], ["Te", "2d", 0, 0.5, 0.5], ["Te", "4g", 0, 0.3354, 0], ["Te", "4h", 0, 0.1788, 0.5]], "relaxed_in": "r²SCAN+rVV10", "starting_structure": "a calculated one from the Alexandria database"}, "values": {"filled_shells": {"La 5d": {"electrons_per_atom": 2.2, "centre_eV": -2.68, "lower_mark_eV": null, "upper_mark_eV": -0.2}, "La 4f": {"electrons_per_atom": 0.2, "centre_eV": -2.42, "lower_mark_eV": -4.0, "upper_mark_eV": -0.2}, "Pt 5d": {"electrons_per_atom": 8.8, "centre_eV": -3.53, "lower_mark_eV": -3.8, "upper_mark_eV": -3.0}, "Te 5s": {"electrons_per_atom": 1.6, "centre_eV": -11.97, "lower_mark_eV": -12.2, "upper_mark_eV": -11.8}, "Te 5p": {"electrons_per_atom": 4.4, "centre_eV": -3.68, "lower_mark_eV": -4.6, "upper_mark_eV": -2.8}}, "states_at_the_fermi_level_per_eV_per_atom": 0.47, "mean_states_per_eV_per_atom_in_ranges_from_the_fermi_level": {"−1.5 to 0 eV": 0.33, "−0.3 to 0 eV": 0.88, "0 to 0.3 eV": 0.47, "0 to 1.5 eV": 1.08}, "shares_at_the_fermi_level_percent": {"La 5d": 72, "La 4f": 8, "Te 5p": 5, "Pt 5d": 1, "the rest": 13}, "states_at_the_fermi_level_per_eV_per_atom_of_its_element": {"La 5d": 0.67, "La 4f": 0.077, "Pt 5d": 0.066, "Te 5s": 0.005, "Te 5p": 0.061}}, "ground_state": {"method": "r²SCAN+rVV10", "program": "our DFT code", "energy_above_hull_meV_per_atom": 0, "magnetic_order": "none"}, "notes_on_the_results": {"notes": ["Part of La 5d lies far down, among the s bands, which pull its lower mark down to −7.2 eV, so that isn't given as a value.", "Within 1.5 eV of the Fermi level the density of states, per eV and atom and averaged over about 0.1 eV, is highest (4.43) at the upper end of that range. Unaveraged, it is under 0.002, as in a gap or a very light band, from about −2.47 to −0.72 eV."]}, "run_times": {"this_property": ["Our DFT code, r²SCAN+rVV10 single point with density of states (12 atoms, 180 k-points, 900-point k-mesh for the density of states): 84 s on 16 vCPUs (AMD EPYC)."]}}